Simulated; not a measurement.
{"material": "amorphous SiO₂/largely crystalline HfO₂ with an oxide layer of 50% Ba and 50% Bi", "family": "dipole layers between amorphous silica and largely crystalline hafnia", "design": {"dopant": "Ba", "codopant": "Bi", "share": 50}, "added_cations_1e14_per_cm2": {"Ba": 3.63, "Bi": 3.63}, "method": "Learned potentials made this structure. NEP89 quenched the two films, and PET-MAD relaxed them, and then, with every mass set to 25 u, melted the middle of the stack at 5000 K, held it at 3200 K for 4.5 ps, cooled it to 1400 K in 9 ps and then to 100 K, and relaxed it. r²SCAN at 500 eV (PAW, Γ point, dipole correction) then relaxed it for up to 12 steps, towards 0.12 eV/Å. Atoms tagged 0 stayed where the potentials put them, and those tagged 2 moved as one body. The undoped stacks' and crystalline oxides' values were calculated beforehand in the DFT code, with the same PAW files. A threshold shift is the vacuum step of a blank, which is the same stack with a layer of HfO₂, less this stack's.", "check_against_measurements": "This method missed its check: for six elements, differences between mean shifts were 0.32 V off, where 0.25 was allowed and predicting no change gives 0.44. That supports a large change's direction, and not its size. The other quantities are unchecked. No measured shift was compared for Ba. No measured shift was compared for Bi.", "limits": "There is no silicon channel, gate metal or fixed charge, and the layer was put at the interface by hand. The potentials have no explicit long-range electrostatics. PET-MAD's energies favour large dipoles more than r²SCAN's do, so it probably exaggerates differences between layers. The slab's free faces can set its gap. The melt's height is fixed by an assumed volume for each oxide, which the added thickness mostly repeats.", "note": "This is one small glass. Its step scatters from glass to glass by 0.6 to 1.2 V, depending on the layer, so only the mean of many is a prediction. A state's shares are as the DFT code divides it among the atoms, and another division would give other shares.", "zero_of_the_shifts": "The blank only adds HfO₂ to HfO₂, which should shift nothing, yet its vacuum step lies 0.26 ± 0.05 V from that of the stack with no layer, for an unknown cause. So the zero of these shifts is unsure by about that much, and those from the blank were mostly more negative than the measured ones.", "threshold_shift_of_all_cells_V": {"mean": -1.156, "standard_error": 0.077, "cells": 127, "mean_from_the_stack_with_no_layer": -0.893}, "r2SCAN": {"vacuum_step_hafnia_less_silica_eV": -1.721, "slab_gap_eV": 2.864, "highest_filled_state_shares": {"Si": 0.04, "O": 0.93, "Hf": 0.0, "Bi": 0.01, "Ba": 0.01}, "lowest_empty_state_shares": {"Si": 0.0, "O": 0.43, "Hf": 0.1, "Bi": 0.42, "Ba": 0.05}, "threshold_shift_V": 0.105, "largest_force_left_eV_per_angstrom": 0.071, "dopants": {"Ba": {"effective_coordination_number": 4.94, "oxygen_bond_angstrom": 2.681, "share_of_its_oxygens_on_Si": 0.48, "share_of_its_oxygens_on_Hf": 0.48}, "Bi": {"effective_coordination_number": 4.08, "oxygen_bond_angstrom": 2.207, "share_of_its_oxygens_on_Si": 0.44, "share_of_its_oxygens_on_Hf": 0.5}}, "Si_O_Si_bridges": 46, "oxygens_on_one_Si": 6, "O_O_bonds": 0}, "structure_from_the_learned_potentials": {"cell_angstrom": [10.5, 10.5, 30.0], "elements": "Si O Si O O O O O O Si O O O O Si Si O Si O Si O O O O Si O Si Si O O Si O O Si Si Si O O O Si O Si O O O Si Si Si Si O O O O O O O O O O O Si Si O O Si O O Si O O O O Hf O O O O O O O O O O O Hf Hf Hf O Hf O O O O O Hf Hf O O Hf O Hf O O O Hf O O O O Hf Hf O O Hf O O O O Hf Hf O O Hf Hf O O Hf O O Hf O O O Hf Hf O O O Hf O Hf O Hf O Bi Ba O Ba O O O O O O O Ba Ba Bi O O Bi Bi", "tags": "111010101100101011100001100001100000100110101101111001101110001000011100111121222112111212221112212122221211222122212111211211122111122112212222111111111111111111", "positions_angstrom": [[5.074, 9.604, 11.739], [0.376, 0.431, 10.338], [2.433, 8.5, 12.911], [9.895, 1.526, 6.339], [5.644, 1.434, 14.138], [2.95, 8.216, 5.617], [4.011, 8.833, 12.705], [3.954, 6.67, 9.042], [5.939, 3.657, 12.553], [1.138, 9.494, 10.526], [7.539, 0.433, 5.571], [5.524, 9.154, 5.542], [2.255, 7.047, 12.207], [8.316, 4.594, 7.983], [8.041, 9.262, 11.656], [4.426, 3.384, 8.865], [3.648, 2.502, 12.798], [7.221, 4.683, 9.179], [1.805, 2.45, 10.687], [0.412, 2.685, 6.882], [1.203, 8.597, 7.528], [1.874, 0.763, 8.507], [1.94, 2.366, 6.466], [6.97, 6.102, 9.804], [9.049, 6.36, 12.388], [10.326, 4.081, 6.317], [7.068, 9.426, 6.012], [8.041, 10.284, 8.612], [0.317, 2.795, 8.511], [5.05, 8.73, 10.34], [3.018, 3.153, 11.466], [9.375, 7.399, 7.563], [2.1, 6.208, 7.112], [9.219, 7.242, 5.945], [4.06, 9.236, 6.272], [2.875, 1.327, 7.317], [2.472, 4.637, 11.813], [3.12, 4.274, 8.537], [8.546, 5.795, 5.62], [7.516, 3.439, 11.933], [6.527, 9.198, 12.34], [1.636, 7.568, 6.339], [8.53, 7.711, 11.634], [5.764, 4.244, 8.512], [7.642, 3.534, 10.305], [5.315, 1.99, 12.616], [8.265, 1.59, 6.448], [3.918, 8.341, 9.253], [1.496, 5.868, 11.378], [4.319, 3.17, 10.466], [7.81, 9.917, 10.166], [0.289, 7.352, 5.412], [3.415, 0.221, 6.273], [10.454, 5.791, 11.769], [2.586, 9.031, 9.882], [9.588, 9.929, 8.276], [7.92, 5.18, 12.208], [4.773, 0.655, 11.649], [6.975, 1.69, 11.999], [7.849, 1.303, 8.026], [10.303, 8.498, 8.326], [2.657, 5.803, 8.586], [1.564, 6.0, 9.761], [7.112, 9.356, 7.644], [8.732, 4.411, 6.439], [4.313, 8.902, 7.823], [8.168, 8.371, 5.411], [1.004, 1.686, 9.518], [1.421, 9.496, 12.117], [0.14, 8.35, 9.92], [4.19, 2.051, 7.962], [7.878, 3.098, 5.946], [4.062, 9.902, 19.053], [5.876, 6.172, 18.92], [8.973, 5.901, 18.689], [8.94, 10.147, 12.643], [0.711, 4.282, 24.588], [7.512, 5.886, 20.982], [4.212, 4.283, 24.588], [0.712, 9.532, 24.589], [9.464, 1.873, 22.579], [0.731, 9.807, 16.954], [4.473, 5.864, 20.986], [7.712, 9.53, 24.588], [7.76, 9.677, 18.903], [5.999, 4.595, 20.244], [5.736, 7.498, 20.522], [4.213, 9.531, 24.588], [2.099, 7.73, 20.632], [5.963, 9.848, 22.769], [5.961, 1.875, 22.579], [9.463, 9.848, 22.768], [7.585, 8.779, 17.096], [2.398, 8.511, 18.774], [9.244, 6.999, 20.264], [2.461, 8.381, 24.159], [4.209, 7.091, 24.526], [9.665, 4.586, 16.212], [9.463, 3.131, 24.161], [9.704, 3.244, 18.787], [4.213, 5.716, 23.058], [7.714, 4.282, 24.589], [7.715, 7.09, 24.529], [4.214, 1.841, 24.535], [6.184, 7.28, 17.232], [2.462, 4.6, 22.77], [4.268, 0.644, 20.866], [0.658, 1.331, 20.758], [9.463, 4.595, 22.766], [5.963, 3.131, 24.162], [9.463, 8.38, 24.16], [7.735, 0.581, 20.874], [0.712, 7.089, 24.533], [4.214, 0.469, 23.063], [2.457, 7.127, 22.575], [0.864, 9.153, 20.796], [0.713, 1.84, 24.534], [9.639, 8.543, 18.934], [8.207, 4.2, 17.729], [0.626, 10.088, 18.92], [2.464, 1.878, 22.58], [7.526, 3.146, 20.751], [9.268, 2.015, 20.37], [2.462, 3.133, 24.163], [5.684, 8.643, 18.776], [3.848, 9.928, 16.959], [2.621, 2.116, 20.453], [5.964, 4.599, 22.77], [5.963, 7.124, 22.577], [6.036, 1.709, 20.414], [5.961, 0.604, 18.741], [6.408, 3.541, 18.558], [0.657, 6.294, 20.788], [7.714, 0.466, 23.061], [0.712, 5.718, 23.059], [7.617, 8.385, 20.439], [2.008, 2.751, 16.576], [7.712, 1.84, 24.531], [0.714, 0.468, 23.062], [4.574, 3.138, 20.488], [7.715, 5.715, 23.059], [9.466, 7.124, 22.577], [5.962, 8.381, 24.158], [2.464, 9.852, 22.771], [2.797, 8.184, 16.47], [5.495, 6.226, 11.654], [4.038, 8.558, 20.713], [5.121, 2.122, 16.632], [2.058, 8.722, 14.442], [9.2, 6.609, 13.972], [2.055, 3.656, 19.492], [2.466, 0.733, 18.984], [9.291, 0.594, 18.862], [7.327, 5.823, 16.564], [7.523, 2.988, 16.186], [9.723, 7.492, 16.377], [1.422, 0.86, 15.116], [1.097, 4.171, 17.702], [4.659, 7.233, 16.058], [8.683, 2.987, 13.105], [7.879, 1.083, 13.883], [8.059, 4.642, 14.767]]}, "structure_after_r2SCAN": {"cell_angstrom": [10.5, 10.5, 30.0], "elements": "Si O Si O O O O O O Si O O O O Si Si O Si O Si O O O O Si O Si Si O O Si O O Si Si Si O O O Si O Si O O O Si Si Si Si O O O O O O O O O O O Si Si O O Si O O Si O O O O Hf O O O O O O O O O O O Hf Hf Hf O Hf O O O O O Hf Hf O O Hf O Hf O O O Hf O O O O Hf Hf O O Hf O O O O Hf Hf O O Hf Hf O O Hf O O Hf O O O Hf Hf O O O Hf O Hf O Hf O Bi Ba O Ba O O O O O O O Ba Ba Bi O O Bi Bi", "tags": "111010101100101011100001100001100000100110101101111001101110001000011100111121222112111212221112212122221211222122212111211211122111122112212222111111111111111111", "positions_angstrom": [[5.085, 9.555, 11.739], [0.391, 0.427, 10.353], [2.441, 8.479, 12.93], [9.895, 1.526, 6.339], [5.647, 1.334, 14.123], [2.95, 8.216, 5.617], [4.024, 8.771, 12.7], [3.954, 6.67, 9.042], [5.943, 3.593, 12.577], [1.146, 9.483, 10.539], [7.539, 0.433, 5.571], [5.524, 9.154, 5.542], [2.215, 7.019, 12.253], [8.316, 4.594, 7.983], [8.051, 9.191, 11.636], [4.426, 3.384, 8.865], [3.66, 2.47, 12.788], [7.22, 4.674, 9.178], [1.812, 2.453, 10.681], [0.412, 2.685, 6.882], [1.203, 8.597, 7.528], [1.874, 0.763, 8.507], [1.94, 2.366, 6.466], [6.979, 6.084, 9.822], [9.048, 6.279, 12.413], [10.326, 4.081, 6.317], [7.068, 9.426, 6.012], [8.041, 10.284, 8.612], [0.317, 2.795, 8.511], [5.064, 8.699, 10.336], [3.03, 3.136, 11.468], [9.375, 7.399, 7.563], [2.1, 6.208, 7.112], [9.219, 7.242, 5.945], [4.06, 9.236, 6.272], [2.875, 1.327, 7.317], [2.489, 4.622, 11.825], [3.12, 4.274, 8.537], [8.546, 5.795, 5.62], [7.503, 3.38, 11.918], [6.541, 9.152, 12.339], [1.636, 7.568, 6.339], [8.536, 7.638, 11.674], [5.764, 4.244, 8.512], [7.624, 3.511, 10.295], [5.306, 1.933, 12.619], [8.265, 1.59, 6.448], [3.924, 8.334, 9.253], [1.492, 5.841, 11.393], [4.329, 3.17, 10.466], [7.807, 9.856, 10.153], [0.289, 7.352, 5.412], [3.415, 0.221, 6.273], [10.448, 5.717, 11.776], [2.593, 9.02, 9.89], [9.588, 9.929, 8.276], [7.905, 5.112, 12.238], [4.765, 0.605, 11.647], [6.966, 1.645, 11.972], [7.849, 1.303, 8.026], [10.303, 8.498, 8.326], [2.657, 5.803, 8.586], [1.573, 5.992, 9.776], [7.112, 9.356, 7.644], [8.732, 4.411, 6.439], [4.313, 8.902, 7.823], [8.168, 8.371, 5.411], [1.006, 1.681, 9.521], [1.438, 9.474, 12.132], [0.14, 8.35, 9.922], [4.19, 2.051, 7.962], [7.878, 3.098, 5.946], [3.904, 9.432, 19.139], [5.651, 5.806, 18.995], [8.876, 5.476, 18.805], [8.963, 10.086, 12.594], [0.532, 3.837, 24.704], [7.319, 5.418, 21.074], [4.033, 3.838, 24.704], [0.533, 9.086, 24.705], [9.285, 1.428, 22.695], [0.62, 9.366, 17.153], [4.283, 5.408, 21.074], [7.533, 9.085, 24.704], [7.609, 9.231, 19.066], [5.834, 4.145, 20.19], [5.588, 7.052, 20.646], [4.035, 9.086, 24.704], [2.057, 7.107, 20.665], [5.784, 9.403, 22.885], [5.782, 1.43, 22.695], [9.284, 9.403, 22.884], [7.471, 8.401, 17.238], [2.396, 7.906, 18.802], [9.093, 6.536, 20.406], [2.283, 7.936, 24.275], [4.03, 6.646, 24.642], [9.694, 4.357, 16.274], [9.284, 2.686, 24.277], [9.577, 2.8, 18.847], [4.034, 5.271, 23.174], [7.536, 3.836, 24.705], [7.536, 6.644, 24.645], [4.035, 1.396, 24.651], [6.083, 6.904, 17.334], [2.283, 4.155, 22.886], [4.088, 0.176, 21.008], [0.467, 0.766, 20.88], [9.284, 4.15, 22.882], [5.784, 2.686, 24.278], [9.284, 7.935, 24.276], [7.59, 0.132, 20.999], [0.534, 6.644, 24.648], [4.035, 0.024, 23.179], [2.278, 6.682, 22.691], [0.849, 8.558, 20.85], [0.534, 1.395, 24.65], [9.475, 8.114, 19.11], [8.165, 3.834, 17.711], [0.456, 9.615, 19.122], [2.285, 1.433, 22.696], [7.302, 2.67, 20.681], [9.108, 1.579, 20.448], [2.284, 2.688, 24.279], [5.589, 8.259, 18.926], [3.703, 9.556, 17.067], [2.442, 1.622, 20.58], [5.785, 4.153, 22.886], [5.784, 6.679, 22.693], [5.845, 1.19, 20.581], [5.817, 0.214, 18.848], [6.323, 3.365, 18.407], [0.491, 5.781, 20.927], [7.535, 0.021, 23.177], [0.533, 5.273, 23.175], [7.467, 7.923, 20.594], [2.023, 2.435, 16.911], [7.534, 1.394, 24.647], [0.535, 0.023, 23.178], [4.435, 2.649, 20.358], [7.536, 5.27, 23.175], [9.287, 6.678, 22.693], [5.784, 7.936, 24.274], [2.285, 9.407, 22.887], [2.696, 7.834, 16.462], [5.476, 6.16, 11.657], [3.893, 8.111, 20.841], [5.127, 1.8, 16.669], [2.116, 8.694, 14.48], [9.218, 6.467, 14.01], [1.738, 3.221, 19.854], [2.293, 0.243, 19.13], [9.139, 0.16, 18.983], [7.277, 5.517, 16.618], [7.609, 2.676, 16.098], [9.638, 7.154, 16.543], [1.278, 0.587, 15.463], [1.004, 3.822, 17.987], [4.594, 6.94, 16.122], [8.7, 2.91, 13.06], [7.889, 1.009, 13.837], [8.136, 4.458, 14.765]]}, "run_times": ["melt and quench of 2 cells with the learned potential PET-MAD, 64 runs (162 atoms): 2,281 to 5,493 s each on 4 vCPUs (AMD EPYC, Intel Xeon).", "r²SCAN relaxation, 128 runs (162 atoms): 98 to 1,058 s each on 16 vCPUs (AMD EPYC, Intel Xeon).", "HSE06 single point, 4 runs (162 atoms): 398 to 1,083 s each on 16 vCPUs (AMD EPYC, Intel Xeon)."]}